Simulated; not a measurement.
{"formula": "CuInSe2", "space_group": "I-42d", "property": "point defect", "of": {"defect": "F on Se's site"}, "method": {"name": "HSE06 supercell at one k-point, with the atoms relaxed from where r²SCAN left them after a search in PBEsol, and corrected for its size, with r²SCAN's changes of energy in a larger supercell of 128 atoms", "program": "VASP 6.6.1, with our DFT code for the band gap and the permittivities, and pydefect 0.10.1 for the correction", "known_error": "Twenty donors' levels were 0.13 eV from measured ones on average, but the eight deeper than 0.1 eV were 0.3 off and the worst 1.2; those tests had no larger supercell, no relaxation in the hybrid and no host whose gap r²SCAN closes."}, "notes": ["Charges from +1 to −3 were calculated, in a supercell of 48 atoms whose images lie 10.9 Å apart. There, at one mean-value k-point, away from Γ, VASP relaxed 21 defect structures with PBEsol, and then, with r²SCAN, the best at each charge that the defect held. A relaxation stops, often at its first step in the second functional, once it is predicted to gain under 4 meV more in the first or 8 meV in the second, and that gain is counted. One that runs out of steps may have up to 50 meV left. The size correction (after Kumagai and Oba) uses a static permittivity of 14.3 to 14.7 by axis, from our DFT code's perturbation theory with r²SCAN. That functional gives this crystal next to no gap, so the permittivity is a rough one, from a coarse k-mesh that avoids the points of high symmetry.", "A shallow level's depth isn't the hybrid's own, since the model takes its mass and permittivity from the study in r²SCAN.", "The remaining notes are on the crystal's structure and ground state.", "r²SCAN puts Cu's and Ag's filled d levels too high, so such a compound's gap is typically 0.6 to 1.1 eV too narrow, and can close."], "caution": "Some of these results are doubtful; see the notes after them.", "values": {"host_band_gap_eV": 0.86, "stable_charges": [1, 0], "further_charges_may_be_stable": true, "transition_levels": [{"charges": "+1/0", "above_valence_band_eV": 0.86, "below_conduction_band_eV": 0.0, "kind": "shallow donor"}]}, "structure": {"cell": {"a": 5.803, "c": 11.67}, "sites": [["Cu", "4a", 0, 0, 0], ["In", "4b", 0, 0, 0.5], ["Se", "8d", 0.2205, 0.25, 0.125]], "relaxed_in": "r²SCAN", "starting_structure": "a measured one from the Crystallography Open Database"}, "ground_state": {"method": "r²SCAN", "program": "our DFT code", "energy_above_hull_meV_per_atom": 0, "magnetic_order": "none"}, "notes_on_the_results": {"notes": ["VASP then relaxed the perfect cell and six of the defect's structures in HSE06, on the same lattice. The perfect cell's atoms moved by up to 0.04 Å, which gained 0.12 eV, and the defect's structures were given the same moves beforehand. The valence-band top is the perfect cell's highest level, moved by r²SCAN's step from its k-point to the true top. The gap of 0.86 eV is HSE06's by our DFT code on r²SCAN's structure, plus the 0.11 eV by which relaxing widened it at the cell's k-point.", "With r²SCAN, VASP also relaxed the states that are stable or nearly so in a larger supercell, of 128 atoms whose images lie 16.4 Å apart, and corrected them likewise. That changed their energies by 0.00 eV at +1. HSE06 wasn't run in that cell, and its energies at those charges are given the same changes.", "As the Fermi level rises through the gap, the defect's charge goes from +1 to 0. (+1/0) is shallow: no deeper state of its electron was found, and a hydrogen-like model with a calculated band mass of 0.067 free-electron masses binds it by under 0.01 eV. No negative state was found to be stable in the gap (though the crossing (+1/−1) lies only 0.25 eV inside the conduction band).", "Counting from the valence-band top, the study from r²SCAN's energies, in HSE06's gap of 0.75 eV on r²SCAN's structure, has (+1/0) shallow, under 0.01 eV from the conduction-band bottom by a hydrogen-like model.", "At a charge of +1, it has 2 In at 2.17 Å, where Se had 2 Cu at 2.44 Å and 2 In at 2.60 Å, and lies 0.9 Å off the site.", "At a charge of −1 it can rearrange, but the best such structure that was found misses being stable by 0.51 eV where it comes nearest: it has 1 In at 2.20 Å and 2 Cu at 2.25 to 2.40 Å, where Se had 2 Cu at 2.44 Å and 2 In at 2.60 Å, and lies 0.9 Å off the site, and one In atom has moved 0.7 Å towards the defect's site.", "The defect's own relaxation in HSE06 gained 0.01 eV at +1, 0.02 eV at 0, 0.01 eV at −1, 0.01 eV at −2 and 0.02 eV at −3.", "A DX centre isn't ruled out, since the search has missed that deep state of charge −1 in other such donors. With so narrow a gap in r²SCAN the bands are far from parabolic, so the band mass is rough, and so is a shallow level's depth. Only the nearest neighbours are listed, so longer bonds may be left out.", "In r²SCAN the crystal's bands meet or nearly do, so its step to the valence-band top is rough."]}, "run_times": {"this_property": ["Our DFT code, r²SCAN single point (8 atoms, 75 k-points): 8 s on 4 vCPUs (AMD EPYC).", "Our DFT code, HSE06 single point with band energies, 2 runs (8 atoms, 75 k-points): 48 s (bands at 1 k-point) and 62 s (bands at 3 k-points) on 16 vCPUs (AMD EPYC).", "Our DFT code, HSE06 single point (8 atoms, 75 k-points): 34 s on 16 vCPUs (AMD EPYC).", "Our DFT code, r²SCAN single point with band energies (8 atoms, 5×5×5 k-mesh, bands at 4 k-points): 9 s on 4 vCPUs (AMD EPYC).", "Our DFT code, r²SCAN DFPT permittivity and Born charges with their ground state (8 atoms, 75 k-points): 13 min on 4 vCPUs (AMD EPYC).", "Our DFT code, r²SCAN DFPT Γ-point phonons with their ground state (8 atoms, 75 k-points): 11 min on 16 vCPUs (AMD EPYC).", "pydefect, finite-size charge corrections, 27 runs: 2 to 4 s each on 4 vCPUs, summing to 65 s.", "Its runs, timed or not, include those on the perfect crystal, and the semilocal search for the defect's structures."]}}